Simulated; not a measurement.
{"property": "formation energy and charge levels of a defect in a 2D semiconductor or insulator", "host": "monolayer SnS₂ (1T)", "formula": "SnS2", "defect": "the atoms of CH₂ on a site of S", "symbol": "CH₂_S", "series": ["Groups on a site of S, in monolayer SnS₂, with what is put in changing", "Monolayers with CH₂ on the site of an anion, with the host changing"], "method": "Plane-wave PAW DFT in our DFT code, on a free-standing monolayer that repeats only in its plane, with no symmetry and no vibrations. r²SCAN+rVV10 made 89 rough relaxations in a cell of 36 sites at one k-point, from different sites, remade bonds, random moves and net spins, and from the lowest neutral shapes among 120 relaxations in a learned potential. The search had no starts from the learned potential PET-MAD. In 3,051 other cases its starts gave a neutral form over 0.1 eV (4% of a typical gap) below the other first starts' in 1.0%, and such a form of another defect in 2.4%. That test covered only neutral states. r²SCAN+rVV10 relaxed the lowest few at each charge in the main cell of 108 sites at Γ, and HSE06, which has no dispersion here, relaxed the lowest few of those, and each charge's shape at the next. r²SCAN+rVV10 also tried HSE06's lowest. rev-vdW-DF2 relaxed only r²SCAN+rVV10's lowest, or failing that HSE06's. Each of these three functionals has its own lattice, which is held. Forces were brought under 0.025 eV/Å. The charges from −2 to +2 were tried. The screened hybrid is a single point on HSE06's structure. It is r²SCAN with a share of exact exchange that follows the sheet's calculated screening, from 13% at short range to 100% at long range. Spin–orbit coupling is only in the values that name it, which are single points with any moment along the normal. Each listed charge's lowest state in the main cell was tested by our DFT code's search for lower electronic states. A charged cell is corrected to a lone defect by our own form of the dielectric-slab correction (after Komsa and others, Phys. Rev. X 4, 031044), with r²SCAN+rVV10's static polarisabilities and the far atoms' potentials.", "lab_check_and_known_error": "This kind missed its lab check for levels, sites and ionisation energies, and passed it for the type of doping. The levels were measured by tunnelling in Mo and W dichalcogenides on substrates, while these sheets are free, and are themselves uncertain by 0.1 to 0.35 eV. With spin–orbit shifts added, HSE06's one-electron levels missed 21 measured depths by 0.30 eV on average (14% of the gap, against a mark of 10%), mostly by being shallower, and ordered 87% of clearly different pairs rightly. Its charge transition levels missed 12 by 0.29 eV (15%), the screened hybrid's by 0.27 (14%), and both ordered only 55% rightly. HSE06 had the measured type of doping in 24 of 26 cases, and the site, shape or spin in 10 of 14, some of them measured on thicker crystals, and two hosts' ionisation energies missed by 3% on average. Before doubtful measurements were set aside those were 25 of 29, 10 of 15 and, for three hosts, 6%. No formation energy was checked against a measurement. In r²SCAN+rVV10, and mostly in Mo and W dichalcogenides, a cell about twice as large moved formation energies and levels by 0.02 eV on average (under 1% of the mean energy or gap), though a shallow carrier's can move by 0.2. In that functional VASP repeated 49 formation energies to 0.02 eV on average (0.7% of their mean size), and 99 levels to under 0.01 eV (0.3% of the gap). In 59 cases from across this kind, a search with three times the starts found an HSE06 state that was over 0.1 eV lower (4% of a typical gap) at 10 of 195 charges, by up to 0.85 eV, though at none in a Mo or W dichalcogenide.", "definitions": "A defect counts as named while its guests stay near their sites and no other atom leaves its own by most of a bond. Other defects of the same atoms, such as swaps, weren't searched in full. Charge transition levels are thermodynamic, between the lowest shapes and spins found at each charge, and include the weakly screened energy of charging a sheet in vacuum. Of the band gaps, only the screened hybrid's and G₀W₀'s have that energy too, so a level just beyond another method's edge (a negative depth) can be inside a free sheet's gap. The screened hybrid's depths can be a few tenths of an eV too large, as its gap is mostly wider than G₀W₀'s and lacks spin–orbit coupling. A substrate or a dielectric would narrow the gap, and make donors and acceptors shallower. A carrier spreads over the cell if its mean weight on the outer half of the atoms is over 60% of that on all. A charge that is only such a carrier isn't counted, and a method that doesn't hold a charge has no value for its levels. A defect that is positive at mid-gap acts as a donor, and one that is negative as an acceptor, while a neutral one may still be a deep trap. There two charges are given where a level lies within 0.1 eV, and a neutral defect's spread carrier counts as given up. The screening length is 2π times the in-plane polarisability. One-electron levels are Kohn–Sham eigenvalues above that method's valence band, aligned by the far atoms with no charge correction. They're among the ten bands on either side of the last filled one, less those that spread over the cell. Without spin or spin–orbit coupling each holds two electrons. HSE06's solid reservoirs have r²SCAN+rVV10's cells, which are scaled to its own minimum unless they hold layers, chains or molecules. In a limit that is rich in one of the host's elements, the monolayer sets the other's, and no further compound is considered. A method in which the monolayer is unstable against its elements has no such limits. Heights count from the bent sheet, and nearest atoms are in Å from the defect's middle, with z along the normal. Moments are Hirshfeld's. A small v is a vacancy.", "notes": ["At the charge -2, r²SCAN+rVV10 didn't hold a further electron at the defect."], "host_values": {"lattice_constants_Å": {"HSE06": [3.66], "r²SCAN+rVV10": [3.655], "rev-vdW-DF2": [3.683]}, "bonds_in_HSE06_Å": {"Sn–S": [2.56]}, "band_gap_eV": {"HSE06": 2.52, "screened hybrid": 3.58, "r²SCAN+rVV10": 1.95, "rev-vdW-DF2": 1.48, "r²SCAN+rVV10 with spin–orbit coupling": 1.96, "G₀W₀ from r²SCAN, on HSE06's structure": 3.38}, "valence_band_from_the_vacuum_eV": {"HSE06": -7.44, "screened hybrid": -8.03, "r²SCAN+rVV10": -7.11, "rev-vdW-DF2": -6.95, "r²SCAN+rVV10 with spin–orbit coupling": -7.11}, "static_screening_length_in_r²SCAN+rVV10_Å": 46.2, "carriers_trapped_by_the_perfect_sheet": {"about": "In the same cells and methods, the sheet with no defect was searched for a pair of holes or of electrons that traps itself, from joined atoms and broken bonds, and in HSE06 for a single carrier, from a few distortions. A positive depth means that they are lower trapped than in the band, and a negative one that the state is metastable. No barrier to trapping was calculated, and none of this was checked against a measurement.", "states": [{"carriers": "two holes", "structure_in_HSE06": "Of the host's atoms, these have drawn together: S–S from 3.66 to 2.11 Å. Of the host's atoms, these have drawn apart: S–Sn from 2.56 to 3.73 Å and S–Sn from 2.56 to 3.74 Å. The sheet bends by 0.2 Å across the cell.", "transition": "(+2/0)", "above_the_valence_band_eV": {"HSE06": 0.08, "screened hybrid": 0.51, "r²SCAN+rVV10": -0.37}}]}, "formation_energy_eV_per_formula_unit": {"HSE06": -1.36, "r²SCAN+rVV10": -1.38, "rev-vdW-DF2": -1.11}}, "formation_energy_when_neutral_eV": {"from graphite, H₂ gas and α-S": {"HSE06": 1.68, "r²SCAN+rVV10": 1.73, "rev-vdW-DF2": 1.67}, "on the two limits": "They are lower bounds, since a guest's own compounds with the host's elements may form first, which can raise them by several eV.", "Sn-rich, with C from graphite and H from H₂ gas": {"HSE06": 1.0, "r²SCAN+rVV10": 1.04, "rev-vdW-DF2": 1.12}, "S-rich, with C from graphite and H from H₂ gas": {"HSE06": 1.68, "r²SCAN+rVV10": 1.73, "rev-vdW-DF2": 1.67}}, "charge_with_the_Fermi_level_at_mid_gap": {"HSE06": "0", "screened hybrid": "0", "r²SCAN+rVV10": "0", "rev-vdW-DF2": "0"}, "charges_stable_within_the_gap": {"HSE06": [2, 0], "screened hybrid": [2, 0, -1]}, "charge_transition_levels": [{"transition": "(+2/+1)", "caution": "Some of these results are doubtful; see the notes after them.", "from_the_vacuum_eV": {"HSE06": -6.17, "screened hybrid": -6.45, "r²SCAN+rVV10": -6.6, "rev-vdW-DF2": -6.5, "r²SCAN+rVV10 with spin–orbit coupling": -6.59}, "above_the_valence_band_eV": {"HSE06": 1.27, "screened hybrid": 1.58, "r²SCAN+rVV10": 0.51, "rev-vdW-DF2": 0.45, "r²SCAN+rVV10 with spin–orbit coupling": 0.52}, "below_the_conduction_band_eV": {"HSE06": 1.25, "screened hybrid": 2.01, "r²SCAN+rVV10": 1.44, "rev-vdW-DF2": 1.04, "r²SCAN+rVV10 with spin–orbit coupling": 1.44}, "notes_on_the_results": {"caution": ["At the charge +2 the same atoms were 0.4 eV lower as another defect, in r²SCAN+rVV10's rough search, which isn't counted. In HSE06 the charge +1 is never the lowest (negative U)."]}}, {"transition": "(+1/0)", "from_the_vacuum_eV": {"HSE06": -7.34, "screened hybrid": -7.38, "r²SCAN+rVV10": -7.19, "rev-vdW-DF2": -7.11, "r²SCAN+rVV10 with spin–orbit coupling": -7.19}, "above_the_valence_band_eV": {"HSE06": 0.1, "screened hybrid": 0.65, "r²SCAN+rVV10": -0.07, "rev-vdW-DF2": -0.16, "r²SCAN+rVV10 with spin–orbit coupling": -0.07}, "below_the_conduction_band_eV": {"HSE06": 2.42, "screened hybrid": 2.94, "r²SCAN+rVV10": 2.03, "rev-vdW-DF2": 1.65, "r²SCAN+rVV10 with spin–orbit coupling": 2.03}, "notes_on_the_results": {"caution": ["In HSE06 and the screened hybrid the perfect sheet's own level for trapped holes is deeper than this one or within 0.2 eV of it, so in this step the defect holds them little better, if at all. In HSE06 the charge +1 is never the lowest (negative U)."]}}, {"transition": "(0/-1)", "from_the_vacuum_eV": {"HSE06": -4.66, "screened hybrid": -4.69}, "above_the_valence_band_eV": {"HSE06": 2.79, "screened hybrid": 3.33}, "below_the_conduction_band_eV": {"HSE06": -0.26, "screened hybrid": 0.25}}, {"transition": "(+2/0)", "caution": "Some of these results are doubtful; see the notes after them.", "from_the_vacuum_eV": {"HSE06": -6.76, "screened hybrid": -6.91, "r²SCAN+rVV10": -6.89, "rev-vdW-DF2": -6.8, "r²SCAN+rVV10 with spin–orbit coupling": -6.89}, "above_the_valence_band_eV": {"HSE06": 0.68, "screened hybrid": 1.11, "r²SCAN+rVV10": 0.22, "rev-vdW-DF2": 0.14, "r²SCAN+rVV10 with spin–orbit coupling": 0.22}, "below_the_conduction_band_eV": {"HSE06": 1.84, "screened hybrid": 2.47, "r²SCAN+rVV10": 1.73, "rev-vdW-DF2": 1.34, "r²SCAN+rVV10 with spin–orbit coupling": 1.73}, "notes_on_the_results": {"caution": ["At the charge +2 the same atoms were 0.4 eV lower as another defect, in r²SCAN+rVV10's rough search, which isn't counted."]}}], "agreement_of_the_methods": "HSE06, r²SCAN+rVV10 and rev-vdW-DF2 agree on the sign of the formation energy from the elements, and span 0.06 eV, or 3% of the largest. HSE06, screened hybrid, r²SCAN+rVV10 and rev-vdW-DF2 agree on its charge at mid-gap. From the vacuum, the 4 functionals' (+2/+1) levels span 0.43 eV, or 17% of HSE06's gap. From the vacuum, the 4 functionals' (+1/0) levels span 0.27 eV, or 11% of HSE06's gap. From the vacuum, the 2 functionals' (0/-1) levels span 0.03 eV, or 1% of HSE06's gap. From the vacuum, the 4 functionals' (+2/0) levels span 0.15 eV, or 6% of HSE06's gap.", "states": [{"charge": 2, "method": "HSE06", "net_spin_μB": 0, "structure": "One S lies 0.24 Å outwards and 1.12 Å sideways from a site of S, with 1 C at 1.81 Å and 2 Sn at 2.55 and 2.75 Å. From it, that site's other neighbours are 1 Sn at 3.98 Å. One C lies 0.38 Å outwards and 1.00 Å sideways from a site of S, with 2 H at 1.09 Å, 1 S at 1.81 Å and 1 Sn at 2.25 Å. From it, that site's other neighbours are 2 Sn at 3.10 and 3.98 Å. One H lies 0.43 Å outwards and 0.40 Å sideways from a site of S, with 1 C at 1.09 Å. One H lies 1.32 Å outwards and 1.27 Å sideways from a site of S, with 1 C at 1.09 Å. Those two sites are 3.65 Å apart, in one plane of atoms. The sheet bends by 0.3 Å across the cell.", "Bader_charges_e": ["S -0.39", "C -0.43", "H +0.03", "H +0.10"], "one_electron_levels_in_the_gap_eV": {"HSE06": ["0.03: filled, 85% on S, 8% on Sn, 5% on C"], "r²SCAN+rVV10 with spin–orbit coupling": ["0.03 (×2): filled"]}, "charge_correction_eV": 2.43, "nearest_atoms": ["S 1.48 0.21 1.64", "C -0.26 -0.22 1.82", "H -0.84 0.71 1.82", "H -0.38 -0.70 2.79", "Sn -0.99 -1.79 0.38", "Sn 0.89 1.48 -0.50", "Sn 2.46 -1.88 0.14", "S 0.86 -3.10 1.65", "Sn -3.14 1.52 -0.30", "Sn 4.68 1.55 -0.31", "S 0.76 3.47 1.15", "S 0.71 -0.83 -1.44", "S -2.77 -0.72 -1.22", "S 4.26 -0.67 -1.28", "S -2.84 3.44 1.26", "S -2.92 -2.81 1.67", "S 4.36 3.45 1.26", "S 4.38 -2.75 1.54", "S 6.21 0.47 1.40", "S -4.69 0.47 1.44", "S -1.10 2.40 -1.63", "S 2.72 2.49 -1.72"], "next_states_found": [{"higher_by_eV": {"HSE06": 2.19}, "net_spin_μB": 0, "structure": "One C lies 0.47 Å sideways from a site of S, with 2 H at 1.10 Å and 2 Sn at 2.35 Å. From it, that site's other neighbours are 1 Sn at 3.39 Å. One H lies 0.38 Å outwards and 0.55 Å sideways from a site of S, with 1 C at 1.10 Å. One H lies 0.83 Å outwards and 1.14 Å sideways from a site of S, with 1 C at 1.09 Å. The sheet bends by 0.2 Å across the cell."}]}, {"charge": 1, "method": "HSE06", "net_spin_μB": 1, "structure": "One C lies 0.42 Å sideways from a site of S, with 2 H at 1.09 Å and 2 Sn at 2.31 Å. From it, that site's other neighbours are 1 Sn at 3.34 Å. One H lies 0.32 Å outwards and 0.62 Å sideways from a site of S, with 1 C at 1.09 Å. One H lies 0.85 Å outwards and 1.05 Å sideways from a site of S, with 1 C at 1.09 Å.", "largest_moments_μB": ["C 0.39", "S 0.07", "S 0.07", "S 0.05", "S 0.05"], "Bader_charges_e": ["C -0.62", "H +0.04", "H +0.09"], "one_electron_levels_in_the_gap_eV": {"HSE06": ["0.87: down, empty, 53% on S, 26% on C, 14% on Sn, 7% on H"], "r²SCAN+rVV10 with spin–orbit coupling": ["0.37: empty"]}, "charge_correction_eV": 0.61, "nearest_atoms": ["C -0.12 -0.07 1.38", "H 0.78 0.45 1.71", "H -0.66 -0.38 2.27", "Sn 0.15 -1.93 0.03", "Sn -1.60 1.09 0.03", "Sn 2.31 1.33 -0.45", "S -3.46 0.09 1.48", "S -1.65 -3.05 1.48", "S 3.83 0.24 1.27", "S 2.12 3.20 1.27", "S -1.66 -0.96 -1.48", "S -1.52 3.23 1.46", "S 2.04 -2.93 1.46", "S 1.99 -0.91 -1.48", "S 0.21 2.18 -1.48", "Sn -3.48 -2.01 0.00"], "next_states_found": [{"higher_by_eV": {"HSE06": 0.22}, "net_spin_μB": 1, "structure": "One S lies 0.25 Å outwards and 1.14 Å sideways from a site of S, with 1 C at 1.81 Å and 2 Sn at 2.55 and 2.77 Å. From it, that site's other neighbours are 1 Sn at 4.00 Å. One C lies 0.35 Å outwards and 0.97 Å sideways from a site of S, with 2 H at 1.10 Å, 1 S at 1.81 Å and 1 Sn at 2.24 Å. From it, that site's other neighbours are 2 Sn at 3.08 and 3.92 Å. One H lies 0.38 Å outwards and 0.40 Å sideways from a site of S, with 1 C at 1.10 Å. One H lies 1.30 Å outwards and 1.23 Å sideways from a site of S, with 1 C at 1.09 Å. Those two sites are 3.66 Å apart, in one plane of atoms. The sheet bends by 0.3 Å across the cell."}]}, {"charge": 0, "method": "HSE06", "net_spin_μB": 0, "structure": "One C lies 0.10 Å inwards and 0.41 Å sideways from a site of S, with 2 H at 1.09 Å and 2 Sn at 2.18 Å. From it, that site's other neighbours are 1 Sn at 3.30 Å. One H lies 0.23 Å outwards and 0.65 Å sideways from a site of S, with 1 C at 1.09 Å. One H lies 0.82 Å outwards and 0.98 Å sideways from a site of S, with 1 C at 1.09 Å. The sheet bends by 0.2 Å across the cell.", "Bader_charges_e": ["C -0.76", "H +0.01", "H +0.06"], "one_electron_levels_in_the_gap_eV": {"HSE06": ["0.20: filled, 76% on S, 12% on C, 9% on Sn"], "r²SCAN+rVV10 with spin–orbit coupling": ["0.21 (×2): filled"]}, "nearest_atoms": ["C -0.14 -0.08 1.37", "H 0.77 0.45 1.66", "H -0.63 -0.37 2.30", "Sn 0.12 -1.90 0.21", "Sn -1.59 1.06 0.21", "Sn 2.25 1.30 -0.45", "S -1.72 -3.11 1.57", "S -3.55 0.07 1.57", "S 3.81 0.22 1.28", "S 2.10 3.19 1.28", "S -1.71 -0.98 -1.39", "S 1.97 -0.94 -1.46", "S 0.17 2.18 -1.46", "S -1.56 3.31 1.51", "S 2.08 -3.00 1.51"]}, {"charge": -1, "method": "HSE06", "net_spin_μB": 1, "structure": "One C lies 0.12 Å inwards and 0.43 Å sideways from a site of S, with 2 H at 1.09 Å and 2 Sn at 2.19 Å. From it, that site's other neighbours are 1 Sn at 3.18 Å. One H lies 0.28 Å outwards and 0.59 Å sideways from a site of S, with 1 C at 1.09 Å. One H lies 0.74 Å outwards and 1.09 Å sideways from a site of S, with 1 C at 1.09 Å.", "largest_moments_μB": ["Sn 0.22", "S 0.11", "S 0.11", "S 0.09", "S 0.09"], "Bader_charges_e": ["C -0.77", "H +0.01", "H +0.05"], "one_electron_levels_in_the_gap_eV": {"HSE06": ["0.25: up, filled, 74% on S, 14% on C, 9% on Sn", "2.06: up, filled, 64% on S, 33% on Sn", "0.11: down, filled, 90% on S, 8% on Sn", "0.26: down, filled, 74% on S, 13% on C, 9% on Sn"]}, "charge_correction_eV": 0.57, "nearest_atoms": ["C -0.11 -0.06 1.33", "H 0.78 0.45 1.71", "H -0.67 -0.39 2.21", "Sn -1.50 1.12 0.13", "Sn 0.22 -1.86 0.13", "Sn 2.23 1.29 -0.36", "S -3.48 0.11 1.51", "S -1.65 -3.07 1.51", "S 3.97 0.18 1.37", "S 2.14 3.35 1.37", "S -1.64 -0.95 -1.44", "S 2.06 -1.02 -1.50", "S 0.14 2.29 -1.50", "S -1.53 3.33 1.50", "S 2.12 -2.99 1.50", "Sn -3.41 -1.97 0.02"]}], "lowest_neutral_shapes_of_the_search": [{"method": "r²SCAN+rVV10, roughly, in the small cell", "above_the_lowest_eV": 0.0, "net_spin_μB": 0, "structure": "One C lies 0.11 Å inwards and 0.40 Å sideways from a site of S, with 2 H at 1.09 Å and 2 Sn at 2.19 Å. From it, that site's other neighbours are 1 Sn at 3.25 Å. One H lies 0.22 Å outwards and 0.65 Å sideways from a site of S, with 1 C at 1.09 Å. One H lies 0.79 Å outwards and 0.99 Å sideways from a site of S, with 1 C at 1.09 Å."}, {"method": "r²SCAN+rVV10, roughly, in the small cell", "above_the_lowest_eV": 0.8, "net_spin_μB": 0, "structure": "One C lies 0.59 Å inwards and 0.07 Å sideways from a site of S, with 1 H at 1.10 Å and 3 Sn at 2.18, 2.20 and 2.22 Å. One H lies 0.50 Å outwards and 0.16 Å sideways from a site of S, with 1 C at 1.10 Å. One H lies 1.13 Å beyond the sheet's outer plane of atoms, leaning from its nearest atom, with 1 S at 1.35 Å. Of the host's atoms, these have drawn apart: S–Sn from 2.57 to 3.13 Å."}, {"method": "r²SCAN+rVV10, roughly, in the small cell", "above_the_lowest_eV": 1.1, "net_spin_μB": 0, "structure": "One C lies 0.59 Å inwards and 0.06 Å sideways from a site of S, with 1 H at 1.09 Å and 3 Sn at 2.20 (×2) and 2.22 Å. One H lies 0.41 Å beyond the sheet's outer plane of atoms, leaning from its nearest atom, with 1 S at 1.35 Å. One H lies 0.50 Å outwards and 0.18 Å sideways from a site of S, with 1 C at 1.09 Å. Of the host's atoms, these have drawn apart: S–Sn from 2.57 to 3.51 Å."}], "run_times": ["r²SCAN+rVV10 single point in our DFT code (36 atoms): 12 s on 4 vCPUs (AMD EPYC).", "r²SCAN+rVV10 rough relaxations of the search, up to eight in turn, in our DFT code, 15 runs (38 atoms): 65 to 804 s each on 4 vCPUs (AMD EPYC 9755).", "relaxations with a learned potential, and not DFT (38 atoms): 11 s on one shared H100.", "r²SCAN+rVV10 single point in our DFT code, 5 runs (108 to 110 atoms): 35 to 196 s each on 16 vCPUs (AMD EPYC, AMD EPYC 9755).", "r²SCAN+rVV10 relaxation in our DFT code, 5 runs (110 atoms): 192 to 634 s each on 16 vCPUs (AMD EPYC 9755).", "HSE06 single point in our DFT code (108 atoms): 15 s on one H200.", "HSE06 relaxation in our DFT code, 9 runs (110 atoms): 15 to 41 s each on one H100.", "HSE06 search for a lower electronic state in our DFT code, 4 runs (110 atoms): 37 to 45 s each on one H100.", "r²SCAN+rVV10 search for a lower electronic state in our DFT code, 3 runs (110 atoms): 310 to 449 s each on 16 vCPUs (AMD EPYC 9755).", "screened hybrid single point in our DFT code (108 atoms): 28 s on one H200.", "screened hybrid single point with a search for a lower electronic state in our DFT code, 4 runs (110 atoms): 50 to 122 s each on one H100.", "rev-vdW-DF2 single point in our DFT code (108 atoms): 37 s on 16 vCPUs (AMD EPYC).", "rev-vdW-DF2 relaxation with a search for a lower electronic state in our DFT code, 4 runs (110 atoms): 246 to 649 s each on 16 vCPUs (AMD EPYC 9755).", "r²SCAN+rVV10 spin–orbit single point in our DFT code (108 atoms): 14 s on one H200.", "r²SCAN+rVV10 spin–orbit single point with a search for a lower electronic state in our DFT code, 3 runs (110 atoms): 13 to 34 s each on one H100."]}